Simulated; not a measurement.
{"formula": "Pa9O2N14", "space_group": "P-3", "property": "electric field gradients and quadrupole couplings", "method": {"name": "r²SCAN", "program": "dft", "known_error": "In our tests on 74 crystals, 83 quadrupole couplings of various elements lay typically 10% from the measured ones, and within 25% four times in five, though small ones can be far off."}, "notes": ["The gradients are for atoms at rest. Vzz is the tensor's principal value of largest size. A coupling is the size of eQVzz/h, for the isotope's tabulated quadrupole moment Q (Stone, IAEA, INDC(NDS)-0833, 2021). A site's number counts its element's sites in the structure's order.", "Spin–orbit coupling is left out, which can move the gradients at and beside Pa. In our tests it moved some heavy elements' by next to nothing, and Bi's in Bi₂Se₃ by over half.", "The remaining notes are on the crystal's structure and ground state.", "Few compounds of Pa have been made, so a missing competing phase is likelier than usual."], "caution": "Some of these results are doubtful; see the notes after them.", "structure": {"cell": {"a": 6.649, "c": 9.365}, "sites": [["Pa", "1a", 0, 0, 0], ["Pa", "2d", "1/3", "2/3", 0.0122], ["Pa", "6g", 0.0208, 0.3293, 0.3403], ["O", "2d", "1/3", "2/3", 0.2578], ["N", "2c", 0, 0, 0.254], ["N", "6g", 0.0262, 0.6692, 0.9043], ["N", "6g", 0.0357, 0.3613, 0.5918]], "relaxed_in": "r²SCAN", "starting_structure": "a calculated one from the Alexandria database"}, "values": {"sites": {"Pa1": {"Vzz_1e21_V_per_m2": null}, "Pa2": {"Vzz_1e21_V_per_m2": null}, "Pa3": {"Vzz_1e21_V_per_m2": null}, "O": {"Vzz_1e21_V_per_m2": 0.61, "asymmetry": 0.0, "isotope": "17O", "quadrupole_coupling_size_MHz": 0.378, "highest_NQR_line_MHz": 0.114}, "N1": {"Vzz_1e21_V_per_m2": 0.93, "asymmetry": 0.0, "Vzz_axis": "along c (towards a neighbouring Pa)", "isotope": "14N", "quadrupole_coupling_size_MHz": 0.46, "highest_NQR_line_MHz": 0.345}, "N2": {"Vzz_1e21_V_per_m2": -0.94, "asymmetry": 0.43, "Vzz_axis": "at 27° to its shortest bond (to Pa)", "isotope": "14N", "quadrupole_coupling_size_MHz": 0.463, "highest_NQR_line_MHz": 0.397}, "N3": {"Vzz_1e21_V_per_m2": -1.15, "asymmetry": 0.96, "Vzz_axis": "towards a neighbouring Pa", "isotope": "14N", "quadrupole_coupling_size_MHz": 0.569, "highest_NQR_line_MHz": 0.563}}}, "ground_state": {"method": "r²SCAN", "program": "dft", "energy_above_hull_meV_per_atom": 19, "magnetic_order": "none"}, "notes_on_the_results": {"notes": ["In 10²¹ V/m², Vzz comes out as −15.0 (asymmetry 0.00) at Pa1, +27.2 (asymmetry 0.00) at Pa2 and +35.3 (asymmetry 0.22) at Pa3. That isn't given as a value, since the f shell may be partly filled, and this calculation can't be relied on for which of its orbitals are filled.", "By Löwdin's projections, N1's p orbital along the axis of Vzz holds 1.28 electrons, and the two across it 1.30 each on average; N2's p orbital along the axis of Vzz holds 1.31 electrons, and the two across it 1.31 each on average; N3's p orbital along the axis of Vzz holds 1.32 electrons, and the two across it 1.31 each on average. These counts move charge from anions to cations, so they compare only between sites with like neighbours, and to about 0.03 electron. In our tests an imbalance of under 0.2 electron followed the gradient poorly.", "At O, a coarser mesh of k-points may change the gradient by up to a quarter, or by 0.04 × 10²¹ V/m² where it is small.", "Where the asymmetry is near 1, Vzz's sign and axis say little.", "The remaining notes are on the crystal's structure and ground state.", "The ground state's Fermi level lies about 0.2 eV below a gap of about 1.7 eV, with 1 hole between them for every 25 atoms. A functional without exact exchange, or a high symmetry, can spread out a carrier that the real crystal traps. DFT can miss strong correlation in the 5f bands of protactinium, so the real states at the Fermi level may be quite different."]}, "run_times": {"this_property": ["r²SCAN single point with electric field gradients, 2 runs (25 atoms): 30 s (192 k-points) and 49 s (294 k-points) on 16 vCPUs.", "r²SCAN single point (25 atoms, 288 k-points): 73 s on 16 vCPUs (Intel Xeon).", "Together these used 41 vCPU-minutes."]}}